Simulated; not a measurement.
{"formula": "Ag2GeS3", "space_group": "Cmc2_1", "property": "point defect", "of": {"defect": "interstitial S"}, "method": {"name": "r²SCAN supercell at one k-point, searched from several starting structures in PBEsol, corrected for its size, and set against HSE06's band edges", "program": "VASP 6.6.1, with our DFT code for the band edges and the permittivity, and pydefect 0.10.1 for the correction", "known_error": "This sort of defect wasn't checked systematically, but donors' levels deeper than 0.1 eV were 0.4 eV from measured ones on average, and anion vacancies' 0.6 eV; formation energies were 0.5 eV off for Schottky and Frenkel pairs, nearly all in halides, and a like calculation of neutral oxygen vacancies was 0.8 eV off."}, "notes": ["Charges from +2 to −2 were calculated, in a supercell of 48 atoms whose images lie 9.5 Å apart. There, at one mean-value k-point, away from Γ, VASP relaxed 16 defect structures with PBEsol, and then, with r²SCAN, the best at each charge that the defect held. A relaxation stops, often at its first step in the second functional, once it is predicted to gain under 4 meV more in the first or 8 meV in the second, and that gain is counted. One that runs out of steps may have up to 50 meV left. The size correction (after Kumagai and Oba) uses a static permittivity of 9.7 to 11.6 by axis.", "Each charge's spin was chosen in PBEsol, at a k-point that splits degenerate levels, so a higher one may be the true one. Only its likeliest places were calculated, so a lower one may have been missed. Only the nearest neighbours are listed, so longer bonds may be left out.", "The remaining notes are on the crystal's structure and ground state.", "r²SCAN puts Cu's and Ag's filled d levels too high, so such a compound's gap is typically 0.6 to 1.1 eV too narrow, and can close."], "caution": "Some of these results are doubtful; see the notes after them.", "values": {"stable_charges": null, "transition_levels": null, "formation_energy_with_fermi_level_at_valence_band_top_eV": null, "formation_energy_with_fermi_level_in_mid_gap_eV": null}, "structure": {"cell": {"a": 11.814, "b": 7.04, "c": 6.451}, "sites": [["Ag", "8b", 0.1549, 0.1475, 0], ["Ge", "4a", 0, 0.3407, 0.4713], ["S", "4a", 0, 0.3592, 0.8348], ["S", "8b", 0.1565, 0.1956, 0.3889]], "relaxed_in": "r²SCAN", "starting_structure": "a calculated one from the Materials Project"}, "ground_state": {"method": "r²SCAN", "program": "our DFT code", "energy_above_hull_meV_per_atom": 5, "magnetic_order": "none"}, "notes_on_the_results": {"notes": ["The band edges are HSE06's, by our DFT code, 1.6 eV apart. Aligned by the mean electrostatic potential, HSE06's valence-band top lies 0.50 eV below r²SCAN's, and its conduction-band bottom 0.21 eV above r²SCAN's, whose gap is 0.93 eV with the supercell's settings. Unless it is said below, a deep level stays put while those edges move, so its depth changes by that edge's shift.", "The defect's levels aren't settled, since at a charge of −1 the whole cell rearranged. Started from the same rearrangement, the perfect supercell gains nothing that matters in PBEsol, so the rearrangement is the defect's own, and reaches too far for this cell.", "The study goes on without counting those runs of the defect, so none of the numbers below is settled. That leaves no calculated state at a charge of −1, though one there may be stable. It may lie far lower, so any formation energy below may be far too high, and any charge beyond those that were calculated is a guess. As the Fermi level rises through the gap, the defect's charge goes from +2 to 0. (+2/0) lies 0.18 eV above the valence-band top and 1.46 eV below the conduction-band bottom. It takes more than one electron at once, but there the charge +1 lies 0.03 eV higher, so near that a negative U isn't shown.", "At a charge of 0, it has 1 S at 2.02 Å and 1 Ge at 2.25 Å, and one S atom has moved 1.1 Å away from it. At a charge of +2, it has 1 S at 1.97 Å, and one S atom has moved 0.8 Å away from it.", "Formation energy, not settled: 0.81 eV with the Fermi level in mid-gap (0.46 eV at the valence-band top and 0.81 eV at the conduction-band bottom), under the conditions of growth that favour the defect most, with a chemical potential, counted from the element at 0 K, of 0.00 eV for S, in equilibrium with elemental S. Under the conditions that favour it least, it costs 0.57 eV more.", "At a charge of +2 the defect can capture an electron from the conduction-band bottom, which frees 1.43 eV. Its luminescence isn't settled, since its level (+2/+1) turns on whether one of its orbitals moves with a band edge, which is in doubt, so these numbers are only for information. The atoms then move, by 2.0 amu^½ Å in mass-weighted distance, and give 0.09 eV to phonons, so the emission peaks at 1.34 eV. Of that relaxation, 0.04 eV is the correction for the cell's size, mostly for the ions' polarisation beyond it. The motion and its forces are only those within the cell. They relax too little within the cell for the phonons' energy to be told from noise, but by a classical estimate the band is 0.16 eV wide at half its height at 300 K. As it came, that energy is 24 meV, for a Huang–Rhys factor of 3.8, which is only for information. The two states' parabolas cross 4.9 eV up, which is the classical barrier to capture without light. Any error in HSE06's gap passes into these energies. This capture is at the level (+2/+1), 0.21 eV above the valence-band top and 1.43 eV below the conduction-band bottom. That isn't among the levels above, since the state at a charge of +1 misses being stable by 0.03 eV where it comes nearest. In that state, with one unpaired electron and 45% of the atoms' spin on two S, it has 1 S at 1.98 Å, and one S atom has moved 0.8 Å away from it.", "That near the valence-band top, and at so high a charge, (+2/0) may not lie in the gap at all, given the error of the correction for the cell's size. (+2/0) lies inside r²SCAN's own valence band, and is in the gap only if it really stays put while that edge moves to HSE06's.", "These further numbers aren't settled. A state at a charge of −1 isn't counted, since the whole cell rearranged. If it is counted, then by r²SCAN's own states, at +2, +1, 0, −1 and −2, the uncounted state at a charge of −1 misses being stable by 0.07 eV.", "The remaining notes are on the crystal's structure and ground state.", "The crystal lies 5 meV per atom above another structure of this formula, one from our own calculations in space group Cc."]}, "run_times": {"this_property": ["Our DFT code, r²SCAN single point (12 atoms, 36 k-points): 9 s on 4 vCPUs (AMD EPYC).", "Our DFT code, HSE06 single point with band energies (12 atoms, 64 k-points, bands at 1 k-point): 72 s on 16 vCPUs (AMD EPYC).", "Our DFT code, r²SCAN single point with band energies (12 atoms, 105 k-points, bands at 4 k-points): 18 s on 4 vCPUs (AMD EPYC).", "Our DFT code, r²SCAN DFPT Γ-point phonons, permittivity and Born charges with their ground state (12 atoms, 96 k-points, further k-points of its own for the field's response): 1.7 min on 16 vCPUs (AMD EPYC).", "pydefect, finite-size charge corrections, 17 runs: 2 s each on 4 vCPUs (Intel Xeon), summing to 34 s.", "Its runs, timed or not, include those on the perfect crystal, and any on an element, but not those behind its hull of competing phases."]}}